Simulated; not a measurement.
{"formula": "CaPdAsO6", "space_group": "P312", "property": "phonon spectrum", "method": {"name": "harmonic phonons by finite displacements in r²SCAN", "program": "The DFT code for the forces and phonopy 4.13 for the interpolation, with our own scripts for the force constants and sums", "known_error": "In our tests on crystals that r²SCAN makes magnetic metals, the highest optical frequency at Γ, without any longitudinal shift, was typically 4% from the measured one and at worst 19% (12 crystals), but it gave a stable ferromagnet (hcp Co) a large imaginary mode in two programs."}, "notes": ["The force constants are from frozen waves at 4 distinct wavevectors, on a superlattice that is at least 10 Å across.", "The electrons are smeared by 0.15 eV, which weakens any anomaly that comes from the Fermi surface.", "The sums over the modes are given whether or not the crystal survives to each temperature, and leave out anharmonicity, thermal expansion, the electrons' part and the spins' part.", "The k-points can move a metal's low modes far: in our tests a denser mesh raised one by half in one metal, and made a large imaginary one real in another.", "The spectrum is that of this magnetic state, and weak moments that the real metal lacks could hide an instability.", "An instability that the Fermi surface causes between the calculated wavevectors could be missed, as could a weak one to a uniform strain.", "The Debye temperature is that of a Debye spectrum with the same mean frequency, and can lie far from the usual one, which rests on the sound waves.", "The dispersion's lines are in the reciprocal axes of the conventional cell, and run from Γ up to the wave that doubles the primitive cell. A point with * is interpolated, which is least sure for the lowest branches, and can make a real mode imaginary.", "The remaining notes are on the crystal's structure and ground state.", "Without a U, r²SCAN can turn an insulating oxide or halide with moments into a metal.", "r²SCAN can give a metal moments that are too large, or that the real one lacks, and can choose the wrong order."], "caution": "Some of these results are doubtful; see the notes after them.", "values": {"has_imaginary_modes": false, "highest_frequency_cm-1": 699, "optical_frequencies_at_gamma_cm-1": [190, 190, 198, 211, 237, 237, 284, 286, 286, 334, 351, 351, 456, 456, 535, 535, 566, 569, 569, 614, 626, 675, 675, 689], "frequencies_at_zone_boundary_cm-1": {"A": [73, 73, 110, 177, 177, 207, 215, 220, 220, 275, 304, 304, 315, 352, 352, 466, 466, 536, 536, 570, 570, 572, 605, 661, 667, 674, 674], "L": [81, 95, 137, 158, 181, 181, 209, 228, 244, 270, 270, 289, 309, 340, 351, 487, 494, 526, 526, 566, 576, 598, 610, 612, 669, 676, 691], "M": [82, 112, 130, 157, 165, 203, 208, 228, 228, 264, 268, 307, 316, 336, 342, 483, 491, 524, 524, 568, 583, 592, 604, 628, 671, 676, 684]}, "dispersion_cm-1": {"(ζ, 0, 0)": {"ζ = 0": [0, 0, 0, 190, 190, 198, 211, 237, 237, 284, 286, 286, 334, 351, 351, 456, 456, 535, 535, 566, 569, 569, 614, 626, 675, 675, 689], "ζ = 1/4*": [54, 73, 133, 168, 177, 186, 199, 227, 238, 272, 291, 305, 312, 342, 347, 472, 474, 527, 531, 564, 577, 581, 616, 620, 674, 675, 686], "ζ = 1/2": [82, 112, 130, 157, 165, 203, 208, 228, 228, 264, 268, 307, 316, 336, 342, 483, 491, 524, 524, 568, 583, 592, 604, 628, 671, 676, 684]}, "(ζ, ζ, 0)": {"ζ = 0": [0, 0, 0, 190, 190, 198, 211, 237, 237, 284, 286, 286, 334, 351, 351, 456, 456, 535, 535, 566, 569, 569, 614, 626, 675, 675, 689], "ζ = 1/3*": [111, 114, 119, 147, 154, 207, 223, 224, 230, 270, 277, 310, 312, 319, 341, 480, 498, 516, 537, 554, 577, 597, 618, 624, 670, 676, 684], "ζ = 1/2": [82, 112, 130, 157, 165, 203, 208, 228, 228, 264, 268, 307, 316, 336, 342, 483, 491, 524, 524, 568, 583, 592, 604, 628, 671, 676, 684]}, "(0, 0, ζ)": {"ζ = 0": [0, 0, 0, 190, 190, 198, 211, 237, 237, 284, 286, 286, 334, 351, 351, 456, 456, 535, 535, 566, 569, 569, 614, 626, 675, 675, 689], "ζ = 1/4*": [48, 52, 76, 183, 185, 203, 213, 222, 233, 279, 294, 299, 325, 349, 354, 459, 463, 531, 540, 568, 569, 570, 608, 640, 674, 675, 683], "ζ = 1/2": [73, 73, 110, 177, 177, 207, 215, 220, 220, 275, 304, 304, 315, 352, 352, 466, 466, 536, 536, 570, 570, 572, 605, 661, 667, 674, 674]}}, "density_of_states": {"bin_width_cm-1": 40, "percent_of_modes": [0, 2, 6, 5, 9, 10, 7, 9, 8, 0, 0, 3, 5, 8, 10, 7, 8, 3]}, "mean_frequency_cm-1": 384, "mean_frequency_by_element_cm-1": {"Ca": 192, "Pd": 267, "As": 251, "O": 457}, "debye_temperature_of_the_mean_frequency_K": 736, "widest_gap_cm-1": 102, "branch_groups": [{"branches": 15, "range_cm-1": [0, 354], "kinetic_energy_percent": {"O": 46, "Ca": 20, "As": 18, "Pd": 17}}, {"branches": 2, "range_cm-1": [456, 502], "kinetic_energy_percent": {"O": 96}}, {"branches": 2, "range_cm-1": [516, 540], "kinetic_energy_percent": {"O": 92}}, {"branches": 5, "range_cm-1": [549, 661], "kinetic_energy_percent": {"O": 90}}, {"branches": 3, "range_cm-1": [667, 699], "kinetic_energy_percent": {"O": 97}}], "zero_point_energy_meV_per_atom": 71.4, "vibrational_free_energy_meV_per_atom": {"50 K": 71, "100 K": 70, "200 K": 62, "298 K": 48, "600 K": -32, "1000 K": -193}, "vibrational_entropy_J_per_K_mol_atoms": {"50 K": 0.9, "100 K": 3.9, "200 K": 11.0, "298 K": 17.6, "600 K": 32.2, "1000 K": 44.3}, "isochoric_heat_capacity_J_per_K_mol_atoms": {"50 K": 2.2, "100 K": 6.8, "200 K": 14.1, "298 K": 18.4, "600 K": 22.9, "1000 K": 24.2}, "isochoric_specific_heat_at_298_K_J_per_g_K": 0.522, "mean_on_site_force_constant_N_per_m": {"Ca": 96, "Pd": 628, "As": 370, "O": 227}, "rms_displacement_along_one_axis_at_298_K_Å": {"Ca": 0.086, "Pd": 0.063, "As": 0.069, "O": 0.085}, "rms_displacement_along_one_axis_at_0_K_Å": {"Ca": 0.049, "Pd": 0.031, "As": 0.036, "O": 0.055}, "rms_displacement_by_axis_at_298_K_Å": {"Ca": {"c": 0.078, "perpendicular to c": 0.089}, "Pd": {"c": 0.071, "perpendicular to c": 0.059}, "As": {"c": 0.075, "perpendicular to c": 0.066}, "O": {"c": 0.09, "perpendicular to c": 0.082}}}, "structure": {"cell": {"a": 5.007, "c": 5.028}, "sites": [["Ca", "1a", 0, 0, 0], ["Pd", "1d", "1/3", "2/3", 0.5], ["As", "1f", "2/3", "1/3", 0.5], ["O", "6l", 0.3777, 0.0207, 0.7065]], "relaxed_in": "r²SCAN", "starting_structure": "a calculated one from the Alexandria database"}, "ground_state": {"method": "r²SCAN", "program": "dft", "energy_above_hull_meV_per_atom": 93, "magnetic_order": "ferromagnetic"}, "notes_on_the_results": {"notes": ["The zone's boundary is listed only where a wave doubles the cell. The softest mode there has 38% of its kinetic energy on Pd, 32% on O and 30% on As, and moves the atoms mostly perpendicular to c.", "It's calculated as a metal, without LO–TO splitting, so if the real crystal has a gap, the top of each band of modes may be too low.", "The forces are those of its calculated ferromagnetic order at 0 K.", "The remaining notes are on the crystal's structure and ground state.", "The Pd ions lie on a symmetry axis and, by a rough count from the net moment, may have their d level partly filled. Uniform strains that split it led to no clearly lower state, but no run started from a Jahn–Teller distortion that alternates from ion to ion. So r²SCAN could have missed a gap that needs such a distortion, or an order of the orbitals or charges."]}, "run_times": {"this_property": ["r²SCAN single point (9 atoms, 648 k-points, spin-polarised): 88 s on 4 vCPUs (Intel Xeon).", "r²SCAN single point, 46 runs (spin-polarised): from 29 s (9 atoms, 648 k-points) to 1.7 min (18 atoms, 324 k-points) on 16 vCPUs, summing to 50 min.", "phonopy, phonon spectrum and thermal properties from given force constants (9 atoms): 2 s on 4 vCPUs (AMD EPYC).", "phonopy, phonon density of states from given force constants (9 atoms): 1 s on 4 vCPUs (AMD EPYC).", "phonopy, phonon dispersion from given force constants (9 atoms): 2 s on 4 vCPUs (AMD EPYC).", "Together these used 13 vCPU-hours."]}}